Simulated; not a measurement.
{"material": "amorphous Si₇₄Y₂₆ oxide", "family": "silicate, aluminate and oxynitride glasses", "design": {"Al": 0, "Mg": 0, "Sr": 0, "La": 0, "Y": 26, "Sc": 0, "Ta": 0, "Ti": 0, "nitrogen": 0}, "nominal_atomic_percent": {"Si": 25.78, "Y": 9.06, "O": 65.16}, "method": "A learned potential (a NEP fitted to r²SCAN) cooled 16 melts of about 399 atoms from 3992 K at 7 K/ps in LAMMPS. Anions were kept from pairing in the melts, and any percentage of N in the name is of the anions. The densities and neighbours are the potential's, at 300 K, over the 16 that stayed amorphous. The mean coordination counts the anions around a cation, which lie within 2.1 Å of Si and 3 Å of Y. The neighbours are counted in the same way. The rest are means over small cells, which the potential quenched faster. r²SCAN in the DFT code relaxed the atoms without spin, in a cell whose volume the potential had set, and HSE06 was run on the result. A gap lies between a cell's highest filled and lowest empty levels at Γ, so tail and defect states count. The formation energy is from the elements' crystals and O₂ and N₂ molecules, with no correction. The quench is many orders of magnitude faster than any real melt's, and the glass has no hydrogen or pores, so a deposited film may be denser or lighter. This composition may crystallise or unmix when it is really melted.", "check_against_measurements": {"summary": "This method's density was compared with 56 measurements on bulk silicate, aluminate and oxynitride glasses, of which 23 were new after the potential's last refit. It was 4% low on average and 11% low at worst, in the only glass with Ta, and a change between two glasses was off by 3.7% (root mean square). Only one glass had Ti, and every one with nitrogen also had Mg, Sr, Sc, Y or La. The number density is the same quantity over the known mean mass, so it has the same errors. No deposited film was compared, and nor was any gap, formation energy or coordination number.", "properties": {"density": {"bar": "met", "least_change_taken_as_resolved": "8%"}, "number density": {"bar": "met", "least_change_taken_as_resolved": "8%"}}}, "density_g_per_cm3": {"mean": 2.941, "standard_error": 0.011}, "atoms_per_nm3": {"mean": 68.884, "standard_error": 0.247}, "mean_coordination": {"mean": 4.582, "standard_error": 0.01}, "formation_energy_ev_per_atom": {"mean": -3.118, "standard_error": 0.013}, "r2scan_gap_ev": {"mean": 4.785, "standard_error": 0.071}, "hse06_gap_ev": {"mean": 5.858, "standard_error": 0.077}, "each_glass_density_g_per_cm3": [2.879, 2.971, 3.003, 2.927, 2.978, 2.941, 2.946, 2.935, 2.943, 2.91, 3.011, 2.857, 2.915, 2.903, 3.012, 2.933], "neighbours": {"Si": {"O": {"number": 4.001, "distance_angstrom": 1.629}}, "Y": {"O": {"number": 6.24, "distance_angstrom": 2.357}}}, "small_cells": {"asked": 6, "relaxed": 6, "with_hse06": 6, "whose_relaxation_ended_early": 0, "with_crystalline_order": 0}, "run_times": ["a learned potential's quench at 7 K/ps in LAMMPS, 4 melts to a run, 4 runs (399 atoms): 3,291 to 5,253 s each on 4 vCPUs (AMD EPYC).", "a learned potential's quench of 6 small cells in LAMMPS (83 atoms): 158 s on 4 vCPUs (Intel Xeon).", "r²SCAN relaxation, 6 runs (78 to 83 atoms): 23 to 38 s each on 16 vCPUs (AMD EPYC).", "r²SCAN single point, 6 runs (78 to 83 atoms): 5 to 8 s each on 16 vCPUs (AMD EPYC).", "HSE06 single point, 6 runs (78 to 83 atoms): 11 to 18 s each on 16 vCPUs (AMD EPYC)."]}